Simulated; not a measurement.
{"formula": "NaTi2SbO6", "space_group": "P4mm", "property": "spin–orbit splittings at the band edges", "method": {"name": "r²SCAN with spin–orbit coupling", "program": "dft", "known_error": "In our tests on 11 semiconductors with no atom heavier than tellurium, r²SCAN's split-off energies were typically 5% under the measured ones (in Carrier and Wei, arXiv:cond-mat/0403409), while its gaps are usually too narrow, and its spin splittings have had only one test against measurement (Sakano et al., arXiv:1205.3005)."}, "notes": ["The bands, and so the gap, were made self-consistent with spin–orbit coupling, with no atom moved.", "Coordinates of k are in the reciprocal axes of the conventional cell.", "The remaining notes are on the crystal's structure and ground state.", "The gap in r²SCAN is typically 20 to 30% too narrow, by our tests."], "structure": {"cell": {"a": 5.346, "c": 4.468}, "sites": [["Na", "1a", 0, 0, 0], ["Ti", "2c", 0.5, 0, 0.4485], ["Sb", "1b", 0.5, 0.5, 0.0743], ["O", "2c", 0.5, 0, 0.83], ["O", "4d", 0.2602, 0.2602, 0.3252]], "relaxed_in": "r²SCAN", "starting_structure": "a calculated one, made by putting other elements into a structure from the Materials Project or the Crystallography Open Database and relaxing it with the learned potential PET-OMat"}, "values": {"r²SCAN_gap_without_the_coupling_eV": 2.16, "r²SCAN_gap_with_the_coupling_eV": 2.16, "valence_top_at": "near k = (0.5, 0.49, 0)", "conduction_bottom_at": "Γ", "valence_spin_splitting_meV": 4, "valence_spin_splitting_coefficient_α_eV_Å": 0.14, "conduction_spin_splitting_meV": 0, "conduction_spin_splitting_coefficient_α_eV_Å": "under 0.05"}, "ground_state": {"method": "r²SCAN", "program": "dft", "energy_above_hull_meV_per_atom": 43, "magnetic_order": "none"}, "notes_on_the_results": {"notes": ["Without the coupling, neither edge is a threefold level that lies clear of the other bands, so no split-off energy is given.", "Spins at the valence edge: the band's two branches lie 3.5 meV apart. The edge lies 0.012 Å⁻¹ from M, where time reversal makes them meet, and under 1 meV higher than the band there. Near M they part by 2αk, with a linear coefficient α of 0.14 eV Å across [0 0 1] and next to nothing along it. The spins circle round the point at right angles to k, in Rashba's pattern. Their component along any one axis makes up at most 50% of their squared length, with each direction of k weighted by its splitting squared. Rashba's pattern makes up 100% of the spins' squared length, with the same weights.", "Spins at the conduction edge: the band's two branches lie within 1 meV of each other. Near Γ they have no splitting that is linear in k, or one with a coefficient under 0.05 eV Å."]}, "run_times": {"this_property": ["r²SCAN+SOC single point with band energies (10 atoms, 72 k-points, with a search for the band edges over many further k-points): 20 s on 16 vCPUs (Intel Xeon)."]}}